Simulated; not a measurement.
{"formula": "SrCu3O4", "space_group": "Cmmm", "property": "surface energy and band edges", "of": {"face": "(1 2 0)", "termination": "SrCu3O4, with SrCu3O4 at 1.93 Å beneath it as cut"}, "method": {"name": "r²SCAN on a slab", "program": "dft", "known_error": "Magnets with a gap are untested, and on ten faces of other crystals ionisation energies were on average 0.8 eV too low in r²SCAN and 0.4 eV off in HSE06, and up to 1.7 and 1.1 too low."}, "notes": ["The slab was started in the crystal's magnetic order, and no other was tried at the face.", "The band edges are the crystal's own, and leave out the face's states in the gap.", "The moments are sizes, for each element's outermost atoms, however deep those lie. Each is within a sphere whose radius is about 0.4 of its atom's shortest bond, so a change in that bond at the face changes the value by that alone.", "The cut breaks 10.9 Cu–O (1.92 to 1.93 Å) and 7.3 Sr–O (2.64 Å) bonds per nm², for the two new faces together.", "The slab's atoms weren't shaken in DFT, so any distortion that orders the orbitals at the face may have been missed. In our tests with a U on six faces whose ions have a choice of orbitals, shaking lowered two surface energies, by 12 and 23%.", "The slab is bare and stoichiometric. A learned potential (PET-OMat) chose its cut and starting positions, from which r²SCAN relaxed it, with its middle held. A reconstruction may have been missed.", "The remaining notes are on the crystal's structure and ground state.", "r²SCAN can choose the wrong magnetic order, or give one to a crystal that really has none."], "caution": "The crystal's structure or ground state is in some doubt; see the notes after the results.", "structure": {"cell": {"a": 5.469, "b": 10.918, "c": 3.56}, "sites": [["Sr", "2a", 0, 0, 0], ["Cu", "2c", 0.5, 0, 0.5], ["Cu", "4j", 0, 0.249, 0.5], ["O", "8q", 0.2525, 0.126, 0.5]], "relaxed_in": "r²SCAN", "starting_structure": "a calculated one, made by putting other elements into a structure from the Materials Project or the Crystallography Open Database and relaxing it with the learned potential PET-OMat", "slab": {"atoms": 144, "thickness_A": 17.4, "surface_cell": {"a": 7.12, "b": 15.45, "gamma": 90.0}}}, "values": {"surface_energy_J_per_m2": 1.21, "ionisation_energy_eV": 4.62, "electron_affinity_eV": 3.97, "gap_at_face_eV": 0.35, "empty_surface_states_below_conduction_bottom_eV": 0.29, "tensile_surface_stress_averaged_over_directions_N_per_m": 2.7, "outer_atoms_move_out_from_slab_middle_A": {"O": -0.01, "Cu": -0.03, "Sr": -0.12}, "moment_within_spheres_of_topmost_atoms_μB": {"Cu": 0.49}, "their_moment_within_spheres_in_the_crystal_μB": {"Cu": 0.54}}, "ground_state": {"method": "r²SCAN", "program": "dft", "energy_above_hull_meV_per_atom": 27, "magnetic_order": "antiferromagnetic"}, "notes_on_the_results": {"notes": ["A calculation of the band edges in HSE06 failed.", "The remaining notes are on the crystal's structure and ground state.", "Without a U, the gap in r²SCAN of a compound with moments on an open d shell can be several times too narrow."]}, "run_times": {"this_property": ["The learned potential PET-OMat, first guess at the structure, which DFT may not use (16 atoms): 9 s on 4 vCPUs (AMD EPYC).", "The learned potential PET-OMat, screening and relaxations of candidate slabs, 4 runs: from 55 s (at most 96 atoms, 1 face) to 6.0 min (at most 96 atoms, 13 faces) on 16 vCPUs, summing to 9.4 min.", "r²SCAN relaxation in a fixed cell, 6 runs (spin-polarised, cell with vacuum): from 95 s (64 atoms, 8 k-points, 5 steps) to 6.6 min (144 atoms, 8 k-points, 4 steps) on 16 vCPUs (AMD EPYC), summing to 20 min.", "r²SCAN single point, 12 runs (spin-polarised): from 24 s (16 atoms, 180 k-points) to 3.0 min (96 atoms, 15 k-points, cell with vacuum) on 16 vCPUs (AMD EPYC), summing to 18 min.", "r²SCAN single point with band energies, 3 runs (spin-polarised, cell with vacuum): from 4.3 min (96 atoms, 15 k-points, bands at 17 k-points) to 8.8 min (144 atoms, 8 k-points, bands at 14 k-points) on 16 vCPUs (AMD EPYC), summing to 18 min.", "r²SCAN single point with band energies, 2 runs (16 atoms, bands at 1 k-point, spin-polarised): 18 s (45 k-points) and 34 s (108 k-points) on 4 vCPUs (AMD EPYC).", "HSE06 single point with band energies (16 atoms, 45 k-points, bands at 4 k-points, spin-polarised): 81 s on 16 vCPUs (AMD EPYC).", "HSE06 single point, 2 runs (64 atoms, 6 k-points, spin-polarised, cell with vacuum): 93 min to 1.7 h each on 32 vCPUs (AMD EPYC).", "HSE06 single point, with its SCF unconverged, 3 runs (6 k-points, spin-polarised, cell with vacuum): from 25 min (64 atoms) to 1.8 h (96 atoms) on 32 vCPUs, summing to 3.1 h.", "Together these used 222 vCPU-hours.", "These runs were for 3 cuts of its faces together."]}}